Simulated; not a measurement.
{"title": "Hydrogen abstraction by a radical, on β-Si₃N₄(0001) with 6.0 NH₂ and 6.0 NH per nm²: first SiH₂(NEt₂)₂ binds at N–H and loses NEt₂ as HNEt₂; and in this step the radical NH₂ takes a hydrogen from the grafted group's central atom", "sort": "hydrogen abstraction by a radical", "process": "Steps of this sort occur in a plasma's half-cycle of atomic layer deposition. These molecules and this surface are one of many combinations that were calculated for comparison, and need not be a working process.", "equation": "N–SiH₂(NEt₂)* + NH₂ → N–SiH(NEt₂)* + NH₃", "notation": "A star marks what is bound to the surface. The atoms before a grafted atom count the surface's hydrogens that its ligands have taken, and it may be bonded to more. NEt₂ is diethylamido.", "surface": "β-Si₃N₄(0001) with 6.0 NH₂ and 6.0 NH per nm², carrying the product of N–H* + SiH₂(NEt₂)₂ → N–SiH₂(NEt₂)* + HNEt₂. Its Si atom is bonded to one NH of the face's own", "molecules": ["SiH₂(NEt₂)₂, bis(diethylamino)silane (BDEAS)", "NH₂, amino radical"], "series": [{"series": "on several surfaces: first SiH₂(NEt₂)₂ binds at X–H and loses NEt₂ as HNEt₂; and in this step the radical NH₂ takes a hydrogen from the grafted group's central atom", "what_changes": "the surface", "here": "β-Si₃N₄(0001) with 6.0 NH₂ and 6.0 NH per nm²"}, {"series": "on β-Si₃N₄(0001) with 6.0 NH₂ and 6.0 NH per nm²: first SiH₂(NEt₂)₂ binds at N–H and loses NEt₂ as HNEt₂; and in this step the radical R takes a hydrogen from the grafted group's central atom", "what_changes": "the radical R", "here": "NH₂"}], "method": {"slab": "The slab was cut from the bulk crystal, with five atomic planes. Its lowest layers are held at the bulk's places, and their cut bonds are capped with H. Its top was annealed with the learned potential PET-MAD-S 1.6, and r²SCAN+rVV10 then chose among several forms. The cell has r²SCAN+rVV10's own lattice constants. The crystal's own narrow channels run straight through the slab, to its held back. For this record DFT relaxed all but the 60 held atoms of the slab's 176 (Si₄₆C₄H₅₆N₇₀), in a periodic cell of 13.16 by 13.16 Å at 120° (1.50 nm²) that is 25 Å high. Any DFT that went into making the slab beforehand, as for its lattice constants, was done in our DFT code, another plane-wave PAW code.", "dft": "Plane-wave PAW DFT in VASP 6.6.1, with a cutoff of 500 eV, the Γ point alone, Gaussian smearing of 0.01 eV and a dipole correction. Each gas is one molecule in a box, at the same cutoff. The PAW datasets are VASP's C_GW_new, H_GW, N_GW_new and Si, whose projectors are applied in real space on slabs. Structures were converged on r²SCAN+rVV10's own forces, to 0.03 eV/Å unless a doubt says otherwise, by our optimiser, in which a learned potential only chooses the next point. Each energy is then a single point from a fresh start, with its total moment held at a whole number. Where a closed shell on a slab had orbitals that polarise easily, or a narrow gap, a start with opposed moments was tried too, and a triplet if that won, if the gap was narrow or, in r²SCAN+rVV10, if one atom had filled and empty levels close together. A molecule with a small gap was tried at other total moments. Other methods began from r²SCAN+rVV10's moments, and on a slab kept an open shell's total. The lowest state is given, and that search can miss a lower one. The values in HSE06-D3(BJ), rev-vdW-DF2 and RPBE are such single points on r²SCAN+rVV10's structures, and not those methods' own minima or saddles. RPBE has no dispersion term, so can put a state that dispersion binds, as it does a large adsorbed molecule, far too high. Short launches in RPBE start each run, seed its spins, and print the charges of r²SCAN+rVV10's orbitals, which they then hold still. Their energies and forces, of which VASP can warn, aren't used.", "search": "The radical was set down by rule at the 2 most open sites, and the path was sought in DFT from there, with no wider search. Each saddle has a negative curvature in DFT, and was followed down on both sides. Another path, or another reaction altogether, may exist.", "clusters": "A value “on a cluster” is the slab's in HSE06-D3(BJ), plus the named method's less HSE06-D3(BJ)'s on H8N3Si, which is cut from each structure around the reacting atoms, with H on its 3 cut bonds. A gas is its own cluster. Those runs are PySCF's, all-electron and scalar-relativistic (X2C), with density fitting and no counterpoise correction. The functionals are in x2c-TZVPPall with added diffuse functions, and the VV10 and rVV10 terms are evaluated on densities that were converged without them. CCSD(T) is on restricted Hartree–Fock orbitals in x2c-TZVPPall, with a frozen core, and without the empty natural orbitals that MP2 and HSE06 hardly fill. MP2 adds those orbitals and the step to x2c-QZVPPall with diffuse functions, without extrapolating. Whatever the cluster leaves out, such as most of a molecule's binding by dispersion, stays the hybrid's. As a test of the cut, the change from r²SCAN+rVV10 to HSE06-D3(BJ) in the reaction energy differs by 0.01 eV between cluster and slab, or 2% of that value. In six other cases, ωB97M-V's values on a cluster lay a mean 0.07 eV (6%) from its values on the whole slab in our DFT code, mostly binding more, and 0.19 eV (25%) for one adsorption.", "zero_point_terms": "They are harmonic, from the vibrations of 9 atoms at and around the reacting bonds, with all the others held. Each is for r²SCAN+rVV10's own states, and needn't suit a method whose value is between others. DFT's are from central differences of 0.03 Å, which soften the turning of an X–H, so that a free H₂'s or HF's reads up to about 200i cm⁻¹. "}, "known_errors": ["This sort of step hasn't been checked against measurements. Where 17 of our saddles' energies from the gas were set against experiments, mostly for small molecules on silicon and metals, r²SCAN+rVV10 was off by 0.38 eV on average (70% of their mean size), and too low in 16. On the same structures the error was 0.30 eV (55%) in rev-vdW-DF2, 0.28 eV (51%) in RPBE. These checks, and any counts of repeated searches, are from calculations in our DFT code, another code. On our DFT code's structures for 81 cases, VASP's barriers and energies differed from that code's by a mean 0.016 eV in r²SCAN+rVV10 (1.4% of their mean size), by 0.009 eV or less in HSE06-D3(BJ) and RPBE (under 1%), and by 0.031 eV in rev-vdW-DF2 (3%). In the 38 quickest of 64 cases that were repeated whole, r²SCAN+rVV10's values differed by a median 0.013 eV (1%). But three of those searches ended with another path or site, and had values up to fourfold, or 1.5 eV, apart.", "In our DFT code, a finer k-mesh moved barriers and reaction energies by under 0.01 eV on average (under 1%), and by 0.17 eV at most.", "Energies are electronic ones, extrapolated to no smearing, with no zero-point, thermal or entropy terms and no spin–orbit coupling. They hold for this slab and coverage, and the slab's size wasn't varied for this case."], "reacting_bonds": {"site_and_mechanism": "from a SiH₂ bonded to two N", "bonds_to_form": ["N177–H161"], "bonds_to_break": ["Si159–H161"]}, "outcome": "One saddle was found on the path. The path's largest rise is from the path's end to the products apart.", "values": [{"quantity": "barrier", "definition": "The energy of the saddle less that of the path's start.", "eV": {"r²SCAN+rVV10": 0.02, "CCSD(T) on a cluster": 0.19, "HSE06-D3(BJ)": 0.05, "rev-vdW-DF2": -0.07, "RPBE": -0.02, "ωB97M-V on a cluster": 0.16}, "agreement": "The slab's 3 methods with dispersion disagree on the sign, and span 0.12 eV.", "zero_point_term_to_add_eV": {"r²SCAN+rVV10": 0.0}}, {"quantity": "saddle's energy from the gas", "definition": "The energy of the saddle less that of the reactants apart. It's negative where the saddle lies below the gas's level.", "eV": {"r²SCAN+rVV10": -0.24, "CCSD(T) on a cluster": -0.02, "HSE06-D3(BJ)": -0.19, "rev-vdW-DF2": -0.39, "RPBE": -0.09, "ωB97M-V on a cluster": -0.07}, "agreement": "The slab's 3 methods with dispersion agree on the sign, and span 0.20 eV, or 83% of r²SCAN+rVV10's value. RPBE, without dispersion, has the same sign as r²SCAN+rVV10.", "zero_point_term_to_add_eV": {"r²SCAN+rVV10": 0.04}}, {"quantity": "reverse barrier", "definition": "The energy of the saddle less that of the path's end.", "eV": {"r²SCAN+rVV10": 0.93, "CCSD(T) on a cluster": 1.03, "HSE06-D3(BJ)": 1.05, "rev-vdW-DF2": 0.94, "RPBE": 0.97, "ωB97M-V on a cluster": 1.0}, "agreement": "The slab's 3 methods with dispersion span 0.12 eV, or 13% of r²SCAN+rVV10's value.", "zero_point_term_to_add_eV": {"r²SCAN+rVV10": -0.16}}, {"quantity": "largest rise", "definition": "Each method's own largest rise from one state to a later one, between the reactants and the products, among the states that it calculated. In r²SCAN+rVV10 it's from the path's end to the products apart.", "eV": {"r²SCAN+rVV10": 0.33, "CCSD(T) on a cluster": 0.29, "HSE06-D3(BJ)": 0.33, "rev-vdW-DF2": 0.33, "RPBE": 0.09, "ωB97M-V on a cluster": 0.29}, "agreement": "The slab's 3 methods with dispersion span 0.00 eV, or 0% of r²SCAN+rVV10's value.", "zero_point_term_to_add_eV": {"r²SCAN+rVV10": -0.04}}, {"quantity": "adsorption energy", "definition": "The energy of the path's start less that of the reactants apart. It's negative where the gas binds, before it reacts. That state is only where the aimed path led, and no other place was searched.", "eV": {"r²SCAN+rVV10": -0.26, "CCSD(T) on a cluster": -0.21, "HSE06-D3(BJ)": -0.24, "rev-vdW-DF2": -0.32, "RPBE": -0.07, "ωB97M-V on a cluster": -0.23}, "agreement": "The slab's 3 methods with dispersion agree on the sign, and span 0.08 eV, or 31% of r²SCAN+rVV10's value. RPBE, without dispersion, has the same sign as r²SCAN+rVV10.", "zero_point_term_to_add_eV": {"r²SCAN+rVV10": 0.04}}, {"quantity": "reaction energy", "definition": "The energy of the products apart less that of the reactants apart. It's negative where the step releases energy. The surface after was relaxed from this path's end, and may not be in its lowest form.", "eV": {"r²SCAN+rVV10": -0.83, "CCSD(T) on a cluster": -0.75, "HSE06-D3(BJ)": -0.91, "rev-vdW-DF2": -1.0, "RPBE": -0.98, "ωB97M-V on a cluster": -0.78}, "agreement": "The slab's 3 methods with dispersion agree on the sign, and span 0.17 eV, or 20% of r²SCAN+rVV10's value. RPBE, without dispersion, has the same sign as r²SCAN+rVV10.", "zero_point_term_to_add_eV": {"r²SCAN+rVV10": 0.16}}, {"quantity": "reaction energy before anything leaves", "definition": "The energy of the path's end less that of the reactants apart.", "eV": {"r²SCAN+rVV10": -1.17, "CCSD(T) on a cluster": -1.05, "HSE06-D3(BJ)": -1.24, "rev-vdW-DF2": -1.33, "RPBE": -1.06, "ωB97M-V on a cluster": -1.07}, "agreement": "The slab's 3 methods with dispersion agree on the sign, and span 0.16 eV, or 14% of r²SCAN+rVV10's value. RPBE, without dispersion, has the same sign as r²SCAN+rVV10.", "zero_point_term_to_add_eV": {"r²SCAN+rVV10": 0.2}}, {"quantity": "desorption energy of what leaves", "definition": "The energy of the products apart less that of the path's end. It includes the surface's relaxation afterwards, and no barrier to it was searched for.", "eV": {"r²SCAN+rVV10": 0.33, "CCSD(T) on a cluster": 0.29, "HSE06-D3(BJ)": 0.33, "rev-vdW-DF2": 0.33, "RPBE": 0.09, "ωB97M-V on a cluster": 0.29}, "agreement": "The slab's 3 methods with dispersion agree on the sign, and span 0.00 eV, or 0% of r²SCAN+rVV10's value. RPBE, without dispersion, has the same sign as r²SCAN+rVV10.", "zero_point_term_to_add_eV": {"r²SCAN+rVV10": -0.04}}], "rate_constants": {"about": "log₁₀ of rates in s⁻¹ over one saddle at one site, by harmonic transition-state theory. Each takes its method's energies, and r²SCAN+rVV10's quantum vibrations of the atoms that the zero-point terms cover, with those under 50 cm⁻¹ raised to that. The spread is that of the methods with dispersion. It isn't the whole error, since tunnelling, other paths, anharmonic motion and the other atoms' entropy are left out. None is given where a barrier is too low for the theory, or from a molecule that the method binds by under 3kT. They haven't been checked against measurements, and aren't rates of growth or etching.", "tables": [{"of": "From the gas over the saddle. It's for a free site and an ideal gas at 1 Torr, and holds while adsorbed molecules mostly desorb again. None is given where they would mostly fill the site.", "rates": [{"celsius": 100, "log10_per_second": {"r²SCAN+rVV10": null, "CCSD(T) on a cluster": 3.0, "HSE06-D3(BJ)": null, "rev-vdW-DF2": null, "RPBE": 3.9, "ωB97M-V on a cluster": 3.6}}, {"celsius": 200, "log10_per_second": {"r²SCAN+rVV10": null, "CCSD(T) on a cluster": 3.1, "HSE06-D3(BJ)": 4.9, "rev-vdW-DF2": null, "RPBE": 3.8, "ωB97M-V on a cluster": 3.6}}, {"celsius": 300, "log10_per_second": {"r²SCAN+rVV10": 5.1, "CCSD(T) on a cluster": 3.2, "HSE06-D3(BJ)": 4.7, "rev-vdW-DF2": null, "RPBE": 3.8, "ωB97M-V on a cluster": 3.6}}, {"celsius": 400, "log10_per_second": {"r²SCAN+rVV10": 4.9, "CCSD(T) on a cluster": 3.2, "HSE06-D3(BJ)": 4.5, "rev-vdW-DF2": null, "RPBE": 3.8, "ωB97M-V on a cluster": 3.6}}]}, {"of": "From the path's start over the saddle. The molecule can desorb instead, so this doesn't rank gases by how readily they react. Another stretch of the step rises by more than this barrier, so the whole step can be slower.", "rates": [{"celsius": 100, "log10_per_second": {"r²SCAN+rVV10": null, "CCSD(T) on a cluster": 9.3, "HSE06-D3(BJ)": 11.1, "rev-vdW-DF2": null, "RPBE": null, "ωB97M-V on a cluster": 9.7}}, {"celsius": 200, "log10_per_second": {"r²SCAN+rVV10": null, "CCSD(T) on a cluster": 9.7, "HSE06-D3(BJ)": 11.2, "rev-vdW-DF2": null, "RPBE": null, "ωB97M-V on a cluster": 10.1}}, {"celsius": 300, "log10_per_second": {"r²SCAN+rVV10": null, "CCSD(T) on a cluster": 10.0, "HSE06-D3(BJ)": 11.2, "rev-vdW-DF2": null, "RPBE": null, "ωB97M-V on a cluster": 10.3}}, {"celsius": 400, "log10_per_second": {"r²SCAN+rVV10": null, "CCSD(T) on a cluster": null, "HSE06-D3(BJ)": 11.3, "rev-vdW-DF2": null, "RPBE": null, "ωB97M-V on a cluster": 10.5}}]}, {"of": "Backwards from the path's end over the saddle. The molecule can desorb instead, so this doesn't rank gases by how readily they react.", "rates": [{"celsius": 100, "log10_per_second": {"r²SCAN+rVV10": 1.6, "CCSD(T) on a cluster": 0.3, "HSE06-D3(BJ)": -0.1, "rev-vdW-DF2": 1.4, "RPBE": null, "ωB97M-V on a cluster": 0.7}, "spread_in_decades": 1.7}, {"celsius": 200, "log10_per_second": {"r²SCAN+rVV10": 3.8, "CCSD(T) on a cluster": 2.7, "HSE06-D3(BJ)": 2.5, "rev-vdW-DF2": 3.7, "RPBE": null, "ωB97M-V on a cluster": 3.0}, "spread_in_decades": 1.3}, {"celsius": 300, "log10_per_second": {"r²SCAN+rVV10": 5.2, "CCSD(T) on a cluster": 4.3, "HSE06-D3(BJ)": 4.1, "rev-vdW-DF2": 5.1, "RPBE": null, "ωB97M-V on a cluster": 4.6}, "spread_in_decades": 1.1}, {"celsius": 400, "log10_per_second": {"r²SCAN+rVV10": 6.2, "CCSD(T) on a cluster": 5.5, "HSE06-D3(BJ)": 5.3, "rev-vdW-DF2": 6.1, "RPBE": null, "ωB97M-V on a cluster": 5.7}, "spread_in_decades": 0.9}]}]}, "notes": ["A separate search over sites and conformers found no product of this equation alone that lies more than 0.05 eV below this path's.", "HSE06-D3(BJ)'s exact exchange is on VASP's coarser grid (PRECFOCK = Fast). "], "states": {"about": "All of these are r²SCAN+rVV10's, unless a key names another method. An atom's number is its place in the cell, and a bonded neighbour is any atom within about 1.3 times the sum of the covalent radii, which at a saddle can be a mere contact. Energies count from the surface before the step, with any arriving gas far away. An imaginary wavenumber is from DFT's curvature along a direction that the optimiser's model gave, so its size is roughly a lower limit. Stiff vibrations are the harmonic ones above 1300 cm⁻¹, of the atoms around the reacting bonds alone. An atom's moment is that within its Voronoi cell. A slab's gap and edges are those of the whole thin slab at its k-points, surface states and underside included, so they aren't the material's own. Where a molecule has no bound empty level, its LUMO is a state of its box. The dipole is the whole cell's, and is positive where its positive end is on top. Bader's charges are from VASP's smooth valence density, in basins that critic2 found, and in tests lay up to 0.23 e from those of our DFT code (about 6% of Si's, and 10% of H's). ", "in_order": [{"state": "the surface before the step", "is": "a minimum", "lengths_Å": {"Si159–H161": 1.5}, "stiff_vibrations_per_cm": [2132, 2172, 3387], "bonded_neighbours_Å": {"Si159": "H160 1.49, H161 1.50, N134 1.70, N164 1.73", "H161": "Si159 1.50"}, "bader_charges_e": {"Si159": 2.87, "H161": -0.68}, "gap_eV": {"r²SCAN+rVV10": 3.77, "HSE06-D3(BJ)": 4.2}, "band_edges_from_the_vacuum_eV": {"r²SCAN+rVV10": {"highest_filled": -4.36, "lowest_empty": -0.6}, "HSE06-D3(BJ)": {"highest_filled": -4.97, "lowest_empty": -0.77}}, "dipole_e_Å": 0.65}, {"state": "the arriving gas", "is": "a molecule of NH₂", "stiff_vibrations_per_cm": [1527, 3339, 3430], "bonded_neighbours_Å": {"N177": "H178 1.03, H179 1.03"}, "bader_charges_e": {"N177": -0.76}, "moments_muB": {"molecule": 1.0, "N177": 0.86}, "homo_lumo_gap_eV": {"r²SCAN+rVV10": 3.94, "HSE06-D3(BJ)": 5.16}}, {"state": "the path's start", "is": "a minimum", "energy_eV": -0.26, "lengths_Å": {"N177–H161": 2.42, "Si159–H161": 1.51}, "stiff_vibrations_per_cm": [1530, 2070, 2172, 3351, 3354, 3440], "bonded_neighbours_Å": {"Si159": "H160 1.49, H161 1.51, N134 1.69, N164 1.73", "H161": "Si159 1.51", "N177": "H178 1.03, H179 1.03"}, "bader_charges_e": {"Si159": 2.87, "H161": -0.66, "N177": -0.85, "sum over the atoms from the gas": -0.04}, "moments_muB": {"cell": 1.0, "N177": 0.82}, "gap_eV": {"r²SCAN+rVV10": 0.67, "HSE06-D3(BJ)": 1.62}, "dipole_e_Å": 0.89}, {"state": "the saddle", "is": "a saddle", "energy_eV": -0.24, "lengths_Å": {"N177–H161": 1.72, "Si159–H161": 1.56}, "angles_deg": {"Si159–H161–N177": 161}, "stiff_vibrations_per_cm": [1516, 1548, 2159, 3340, 3350, 3442], "bonded_neighbours_Å": {"Si159": "H160 1.49, H161 1.56, N134 1.69, N164 1.72", "H161": "Si159 1.56", "N177": "H178 1.03, H179 1.03"}, "bader_charges_e": {"Si159": 2.81, "H161": -0.5, "N177": -0.94}, "moments_muB": {"cell": 1.0, "N177": 0.62, "H161": 0.11}, "gap_eV": {"r²SCAN+rVV10": 1.34, "HSE06-D3(BJ)": 2.22}, "dipole_e_Å": 0.85}, {"state": "the path's end", "is": "a minimum", "energy_eV": -1.17, "lengths_Å": {"N177–H161": 1.02, "Si159–H161": 2.86}, "stiff_vibrations_per_cm": [1651, 1660, 2095, 3309, 3340, 3488, 3543], "bonded_neighbours_Å": {"Si159": "H160 1.50, N134 1.70, N164 1.73", "H161": "N177 1.02", "N177": "H179 1.02, H178 1.02, H161 1.02"}, "bader_charges_e": {"Si159": 2.16, "H161": 0.41, "N177": -1.25}, "moments_muB": {"cell": 1.0, "Si159": 0.49, "N164": 0.14, "H161": 0.13}, "gap_eV": {"r²SCAN+rVV10": 1.99, "HSE06-D3(BJ)": 2.53}, "dipole_e_Å": 0.86}, {"state": "the surface after the step", "is": "a minimum", "stiff_vibrations_per_cm": [2087, 3360], "bonded_neighbours_Å": {"Si159": "H160 1.50, N134 1.71, N164 1.74"}, "bader_charges_e": {"Si159": 2.14}, "moments_muB": {"cell": 1.0, "Si159": 0.6, "N164": 0.14}, "gap_eV": {"r²SCAN+rVV10": 2.06, "HSE06-D3(BJ)": 2.65}, "band_edges_from_the_vacuum_eV": {"r²SCAN+rVV10": {"highest_filled": -3.77, "lowest_empty": -1.71}, "HSE06-D3(BJ)": {"highest_filled": -4.19, "lowest_empty": -1.54}}, "dipole_e_Å": 0.65}, {"state": "the leaving gas", "is": "a molecule of NH₃", "lengths_Å": {"N177–H161": 1.01}, "stiff_vibrations_per_cm": [1662, 1664, 3446, 3568, 3570], "bonded_neighbours_Å": {"H161": "N177 1.01", "N177": "H178 1.01, H179 1.01, H161 1.01"}, "bader_charges_e": {"H161": 0.41, "N177": -1.22}, "homo_lumo_gap_eV": {"r²SCAN+rVV10": 6.21, "HSE06-D3(BJ)": 6.75}}]}, "structures": {"about": "Positions in Å of the reacting groups and the atoms that hold them, with the vacuum along +z. The slab is periodic in its plane, so two bonded atoms may be printed a cell apart. The minima and saddles are r²SCAN+rVV10's.", "the path's start": "N134 1.95 8.93 14.44; Si159 2.49 9.38 15.98; H160 3.82 10.05 16.02; H161 2.66 8.09 16.74; N164 1.45 10.49 16.79; N177 2.31 5.70 17.00; H178 3.26 5.95 17.29; H179 1.74 6.08 17.76", "the saddle": "N134 1.95 8.92 14.44; Si159 2.49 9.35 15.98; H160 3.84 9.98 16.04; H161 2.59 7.95 16.68; N164 1.49 10.47 16.81; N177 2.54 6.25 16.91; H178 3.53 6.27 17.16; H179 2.07 6.38 17.81", "the path's end": "N134 1.96 8.91 14.43; Si159 2.52 9.34 15.98; H160 3.85 10.03 16.00; H161 2.50 6.58 16.74; N164 1.49 10.45 16.81; N177 2.46 5.60 17.03; H178 3.28 5.45 17.62; H179 1.66 5.52 17.65"}, "run_times": ["search for the lowest product with the learned potential PET-MAD and D3(BJ), 2 runs (179 to 192 atoms): 520 to 1,353 s each on 16 vCPUs (AMD EPYC).", "first guesses at the step's saddles with the learned potential PET-MAD and D3(BJ) (192 atoms): 939 s on 16 vCPUs (AMD EPYC).", "relaxations with a learned potential, and not DFT (176 atoms): 78 s on one shared H100.", "checks of the proposed structures with the learned potential PET-MAD and D3(BJ) (192 atoms): 120 s on 8 vCPUs (AMD EPYC).", "single points of a molecule or a capped cluster in HSE06-D3(BJ), ωB97M-V, r²SCAN+rVV10, in a triple-zeta basis, in PySCF, 7 runs (3 to 12 atoms): 8 to 99 s each on 8 vCPUs (AMD EPYC, Intel Xeon).", "CCSD(T) of a molecule or a capped cluster in a triple-zeta basis, with MP2 in a quadruple-zeta one, in PySCF, 4 runs (3 to 9 atoms): 6 to 54 s each on 8 vCPUs (AMD EPYC, Intel Xeon).", "CCSD(T) of a molecule or a capped cluster in a triple-zeta basis, with MP2 in a quadruple-zeta one, in PySCF, 3 runs (12 atoms): 155 to 194 s each on 16 vCPUs (AMD EPYC, Intel Xeon)."]}